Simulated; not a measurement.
{"formula": "ZnCoF5", "space_group": "P2_1/c", "property": "relaxed structure and formation energy", "method": {"name": "r²SCAN+U (U = 2.3 eV on Co)", "program": "dft", "known_error": "On oxides and halides with a U in our tests, it missed measured formation enthalpies by 0.03 eV per atom and volumes by 1% on average. Its competing phases and elements may have used any of our builds. Put on one zero, their energies agreed within 0.13 meV per atom in nine of ten, but about one magnetic run in fifty ended in another state."}, "notes": ["A learned potential took the relaxation's first steps, and DFT finished it. No distortion of lower symmetry was looked for, except any that an order of spins or orbitals brings, so the crystal may be unstable against one.", "The hull is built from a list of measured and predicted phases of these elements, in the same method. Most of those were relaxed by a learned potential and then loosely by DFT, which in a few left the potential's cell as it was.", "The energies of the metals with a U, and of O₂, F₂ and Cl₂, each have a shift that is fitted to measured formation enthalpies.", "In our tests on fluorides of Cr and Co, the method favoured the metal's higher valence by about 0.2 eV per metal atom, which bears on the energy above the hull.", "A label such as F1 counts that element's sites, in the structure's order.", "The formation energy is relative to hcp Zn, Co's fitted energy and F₂'s fitted energy.", "In our tests on five chlorides and bromides, the gap in r²SCAN with a U was up to 1.5 eV too narrow. We have tested no fluoride, whose gap may be several eV too narrow.", "r²SCAN+U can choose the wrong magnetic order, or give one to a crystal that really has none."], "caution": "Some of these results are doubtful; see the notes after them.", "structure": {"cell": {"a": 5.034, "b": 9.684, "c": 7.316, "beta": 111.18}, "sites": [["Zn", "4e", -0.0208, -0.0094, 0.2222], ["Co", "4e", 0.4211, 0.2484, 0.0871], ["F", "4e", 0.0976, 0.1183, 0.0427], ["F", "4e", 0.2338, 0.6522, 0.861], ["F", "4e", 0.1832, 0.109, 0.4637], ["F", "4e", 0.3612, 0.5944, 0.2999], ["F", "4e", 0.3886, 0.1814, 0.8276]], "relaxed_in": "r²SCAN+U (U = 2.3 eV on Co)", "before_relaxation": {"source": "a calculated one from the Alexandria database", "space_group": "P2_1/c", "cell": {"a": 5.327, "b": 9.877, "c": 7.464, "beta": 112.35}, "sites": [["Zn", "4e", 0.0237, 0.0059, 0.2218], ["Co", "4e", 0.4667, 0.2442, 0.0823], ["F", "4e", 0.1507, 0.1094, 0.0364], ["F", "4e", 0.2069, 0.6516, 0.8665], ["F", "4e", 0.2243, 0.1196, 0.461], ["F", "4e", 0.3181, 0.5942, 0.3021], ["F", "4e", 0.4545, 0.1897, 0.8268]]}}, "values": {"formation_energy_eV_per_atom": -2.294, "energy_above_hull_meV_per_atom": 40, "band_gap_eV": 2.44, "gap_is_direct": false, "least_direct_gap_eV": 2.46, "density_g_per_cm3": 4.38, "volume_Å3_per_atom": 11.88, "magnetic_order": "antiferromagnetic", "kind_of_order_is_decided_in_this_method": true, "net_moment_μB_per_formula_unit": 0.0, "dimensions_of_bonding": 3, "is_polar": false, "nearest_neighbours_Å": {"Co–F": 1.84, "Zn–F": 1.91}, "neighbours": {"Zn": "6 F (5 at 1.91 to 2.12 and 1 at 2.42 Å) [1 more F at 2.87 Å]", "Co": "6 F at 1.84 to 1.99 Å [CoF₆ octahedron, angles 82 to 96°]", "F1": "1 Co at 1.99 Å and 2 Zn at 2.04 and 2.12 Å", "F2, F3 and F4": "1 Co at 1.84 to 1.90 Å and 1 Zn at 1.91 to 2.04 Å (Co–F–Zn 144 to 152°)", "F5": "2 Co at 1.95 and 1.96 Å (139° apart) and 1 Zn at 2.42 Å"}, "shortest_distances_of_other_pairs_Å": {"Zn–Zn": 3.34, "Zn–Co": 3.35, "Co–Co": 3.66}, "lowest_mixture_of_other_formulas": [{"formula": "CoF3", "space_group": "C2/c", "share_of_atoms": 0.571, "formation_energy_eV_per_atom": -2.131}, {"formula": "ZnF2", "space_group": "P4_2/mnm", "share_of_atoms": 0.429, "formation_energy_eV_per_atom": -2.605, "structure_is_from": "the Materials Project"}], "energy_above_that_mixture_meV_per_atom": 40}, "notes_on_the_results": {"notes": ["Through its 6 F, Zn shares edges with 1 Zn and 1 Co, and corners with 5 Co. Through its 6 F, Co shares an edge with 1 Zn, and corners with 5 Zn and 2 Co (Co–F–Co 139°).", "Another structure of this formula, one from the Materials Project in space group P-1, lies 7 meV per atom below the crystal. That structure has a formation energy of −2.301 eV per atom and 12.2 Å³ per atom, and is listed with 14 atoms in its primitive cell. On its own mesh of k-points, that structure's gap is 1.9 eV in r²SCAN+U (a full calculation may find another magnetic order, and a gap that differs by about 1 eV).", "Occupations of the d shells' natural orbitals, out of 1 for each spin, with U = 2.3 eV on Co: Co, majority 1.00 × 3, 0.99 × 2 and minority 1.00, 0.30, 0.18, 0.13, 0.11.", "The electrons with a U may settle in several states, and this is the lowest that a search found in this cell.", "The band gap is indirect, from the zone-boundary point k = (0.5, 0, −0.5) to Γ. The least direct gap lies at the zone-boundary point k = (0.5, 0, −0.5). Here k is in the reciprocal axes of the conventional cell."]}, "run_times": {"relaxation_and_ground_state": ["The learned potential PET-OMat, first guess at the structure, which DFT may not use (28 atoms): 12 s on 4 vCPUs (AMD EPYC).", "r²SCAN+U single point, 17 runs (spin-polarised): from 8 s (56 atoms, 12 k-points, light settings) to 82 s (28 atoms, 120 k-points) on 16 vCPUs, summing to 6.5 min.", "r²SCAN+U single point, 9 runs (28 atoms, light settings): from 15 s (24 k-points) to 61 s (24 k-points, spin-polarised) on 4 vCPUs (Intel Xeon), summing to 6.2 min.", "r²SCAN+U search for the lowest filling of the orbitals, 3 runs (28 atoms, spin-polarised, light settings): from 87 s to 12 min (both of those: 12 k-points) on 4 vCPUs (Intel Xeon), summing to 17 min.", "r²SCAN+U relaxation, 4 runs (28 atoms): from 28 s (36 k-points, spin-polarised, 10 steps) to 96 s (60 k-points, spin-polarised, 10 steps) on 16 vCPUs, summing to 3.9 min.", "r²SCAN+U single point with band energies, 2 runs (28 atoms, 120 k-points, spin-polarised): 33 s (bands at 41 k-points) and 60 s (bands at 92 k-points) on 16 vCPUs (AMD EPYC).", "Together these used 4.7 vCPU-hours."]}}